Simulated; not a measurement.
{"formula": "LaRuAl3", "space_group": "P6_3/mmc", "property": "Bader charges", "method": {"name": "r²SCAN, with Bader's analysis of the density", "program": "our DFT code", "known_error": "In our tests on over 100 crystals, our DFT code's and VASP's mean charges of an element differed by 0.01 e in the median, and by about 0.3 e at most, in perchlorates, where our DFT code's match a calculation with all the electrons."}, "notes": ["Sites are numbered by element in the order of the structure's list, and are given only where an element's atoms differ by 0.05 e or more.", "A Bader charge is not an oxidation state: in a salt it's usually smaller, and in an alloy it also counts how the atoms share the space.", "Our own script averages the atoms' charges, and gives any maximum of the density on a bond between two like atoms of a non-metal or metalloid to those atoms.", "Electrons between the atoms, as in an electride, count as an atom's unless the density has a maximum there."], "values": {"mean_charges_e": {"La": 1.25, "Ru": -3.87, "Al": 0.87}, "charges_of_unlike_sites_e": {"La1": 1.22, "La2": 1.29, "Al1": 1.33, "Al2": 0.41}, "mean_basin_volumes_Å3": {"La": 23.8, "Ru": 35.6, "Al": 14.2}}, "structure": {"cell": {"a": 6.494, "c": 11.167}, "sites": [["La", "2a", 0, 0, 0], ["La", "2c", "1/3", "2/3", 0.25], ["Ru", "4f", "1/3", "2/3", 0.6236], ["Al", "6g", 0.5, 0, 0], ["Al", "6h", 0.8536, 0.7072, 0.25]], "relaxed_in": "r²SCAN", "starting_structure": "a calculated one from the Alexandria database"}, "ground_state": {"method": "r²SCAN", "program": "our DFT code", "energy_above_hull_meV_per_atom": 76, "magnetic_order": "none"}, "run_times": {"this_property": ["Our DFT code, r²SCAN single point with Bader charges (20 atoms, 320 k-points): 17 s on 16 vCPUs (Intel Xeon)."]}}